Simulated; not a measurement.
{"formula": "Mg4GeSe6", "space_group": "Cc", "property": "band gap", "method": {"name": "HSE06, without phonons or spin–orbit coupling, but for the values that name the coupling", "program": "dft", "known_error": "In our tests on 150 semiconductors to which it gave 1 to 4 eV, HSE06 missed the measured gap by 0.3 eV on average, and was up to about 1 eV too narrow in ionic ones."}, "structure": {"cell": {"a": 12.743, "b": 7.24, "c": 12.753, "beta": 110.14}, "sites": [["Mg", "4a", 0, 0.0903, 0], ["Mg", "4a", 0.135, 0.3245, 0.3515], ["Mg", "4a", 0.3235, 0.3864, 0.6931], ["Mg", "4a", 0.3465, 0.1138, 0.0046], ["Ge", "4a", 0.0702, 0.2198, 0.752], ["Se", "4a", 0.1197, 0.4801, 0.6715], ["Se", "4a", 0.1408, 0.0483, 0.2045], ["Se", "4a", 0.147, 0.2813, 0.9437], ["Se", "4a", 0.3234, 0.2403, 0.5078], ["Se", "4a", 0.3768, 0.2638, 0.1991], ["Se", "4a", 0.4527, 0.2785, 0.889]], "relaxed_in": "r²SCAN+rVV10", "starting_structure": "a calculated one from the Alexandria database"}, "values": {"band_gap_eV": 2.04, "gap_type": "direct", "valence_top_at": "Γ", "conduction_bottom_at": "Γ", "least_direct_gap_eV": 2.04, "band_gap_with_spin_orbit_eV": 2.02}, "ground_state": {"method": "r²SCAN+rVV10", "program": "dft", "energy_above_hull_meV_per_atom": 49, "band_gap_eV": 1.54, "magnetic_order": "none"}, "notes_on_the_results": {"notes": ["The gap with spin–orbit coupling is HSE06's, less the 0.02 eV that the coupling takes from the gap in r²SCAN on this structure."]}, "run_times": {"this_property": ["HSE06 single point with band energies (22 atoms, 24 k-points, bands at 3 k-points): 40 s on 32 vCPUs (AMD EPYC).", "r²SCAN single point (22 atoms, 24 k-points): 25 s on 4 vCPUs (AMD EPYC).", "r²SCAN single point (22 atoms, 72 k-points): 19 s on 16 vCPUs (AMD EPYC).", "r²SCAN single point with band energies (22 atoms, 24 k-points, bands at 54 k-points): 26 s on 16 vCPUs (AMD EPYC).", "r²SCAN single point with band energies (22 atoms, 24 k-points, bands at 5 k-points): 30 s on 4 vCPUs (AMD EPYC).", "r²SCAN+SOC single point with band energies (22 atoms, 24 k-points, with a search for the band edges over many further k-points): 2.4 min on 16 vCPUs (AMD EPYC).", "Together these used 75 vCPU-minutes.", "Of these, the runs added for a study of the band edges with spin–orbit coupling (methods run: r²SCAN, r²SCAN+SOC) used 54 vCPU-minutes.", "A calculation may also rest on runs that weren't added for it."]}}